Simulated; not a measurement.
{"formula": "Pb5Ge3O11", "space_group": "P3", "property": "the elastic constants, and the bulk, shear and Young's moduli", "method": {"name": "small strains, starting from the crystal as relaxed in AM05", "program": "VASP 6.6.1", "run_in": "AM05", "as_run": ["VASP strained the relaxed crystal, in AM05."], "in_general": "The cell is strained slightly along each independent direction, its atoms are relaxed, and the elastic constants are read from the stresses, in the ground state's own method and magnetic order. The moduli are Hill's means for a dense polycrystal at 0 K. They say how a perfect crystal gives at first, and nothing of when it yields or breaks. Our DFT code, VASP or ABINIT gives the forces and stresses, and our own scripts fit the constants to them. Outside our DFT code they also relax the atoms, and they correct VASP's stress for its cutoff."}, "notes": ["VASP strained the relaxed crystal, in AM05."], "values": {"bulk_modulus_in_GPa": 32, "shear_modulus_in_GPa": 20, "Young's_modulus_in_GPa": 49}, "structure": {"cell": {"a": 10.341, "c": 10.798}, "sites": [["Pb", "1a", 0, 0, 0], ["Pb", "1a", 0, 0, 0.3253], ["Pb", "1a", 0, 0, 0.6448], ["Pb", "1b", "1/3", "2/3", 0.3268], ["Pb", "1b", "1/3", "2/3", 0.667], ["Pb", "1b", "1/3", "2/3", 0.9896], ["Pb", "3d", 0.3906, 0.0545, 0.5101], ["Pb", "3d", 0.4038, 0.0751, 0.1415], ["Pb", "3d", 0.4062, 0.3376, 0.8511], ["Ge", "3d", 0.0548, 0.7147, 0.1693], ["Ge", "3d", 0.0506, 0.3257, 0.8318], ["Ge", "3d", 0.0619, 0.7057, 0.4713], ["O", "3d", 0.0237, 0.6213, 0.318], ["O", "3d", 0.0852, 0.8385, 0.8717], ["O", "3d", 0.1526, 0.5229, 0.8302], ["O", "3d", 0.1739, 0.4236, 0.1542], ["O", "3d", 0.1686, 0.1665, 0.4861], ["O", "3d", 0.1919, 0.1455, 0.1617], ["O", "3d", 0.2009, 0.4619, 0.4777], ["O", "3d", 0.2844, 0.0381, 0.691], ["O", "3d", 0.3616, 0.0976, 0.9403], ["O", "3d", 0.432, 0.418, 0.061], ["O", "3d", 0.4387, 0.4256, 0.5795]], "relaxed_in": "AM05", "starting_structure": "a measured one from the Crystallography Open Database"}, "notes_on_the_results": {"notes": ["Elastic constants in GPa (atoms relaxed under strains of about 1%, x along a and y in the plane of a and b): C₁₁ = 61.3, C₁₂ = 23.4, C₁₃ = 12.0, C₃₃ = 68.1, C₄₄ = 17.3, C₁₄ = 0.2, C₁₅ = −1.7.", "A polycrystal, by Hill's mean: bulk modulus 31.7 GPa, shear modulus 19.8 GPa, Young's modulus 49.2 GPa, Poisson's ratio 0.24."]}, "run_times": {"this_calculation": ["The learned potential PET-OMat, finite-difference Hessian to precondition DFT's relaxation, 5 runs (57 atoms): 21 to 87 s each on 4 vCPUs (AMD EPYC), summing to 6.1 min.", "VASP, AM05 relaxation in a fixed cell for the elastic constants, 5 runs (57 atoms, 18 k-points): from 25 min (3 steps) to 2.8 h (10 steps) on 32 vCPUs, summing to 8.2 h.", "Together these used 263 vCPU-hours."]}}